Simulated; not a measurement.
{"formula": "Sr2AgSn3", "space_group": "Cm", "property": "relaxed structure and formation energy", "method": {"name": "r²SCAN", "program": "dft", "known_error": "On alloys and other crystals with few anions or none in our tests, it missed measured formation enthalpies by 0.05 eV per atom and volumes by 1.5% on average. Its competing phases and elements may have used any of our builds. Put on one zero, their energies agreed within 0.13 meV per atom in nine of ten, but about one magnetic run in fifty ended in another state."}, "notes": ["A learned potential took the relaxation's first steps, and DFT finished it. No distortion of lower symmetry was looked for, except any that an order of spins or orbitals brings, so the crystal may be unstable against one.", "The values with spin–orbit coupling rest on a further run, with no atom moved. All the others leave it out.", "The hull is built from a list of measured and predicted phases of these elements, in the same method. Most of those were relaxed by a learned potential and then loosely by DFT, which in a few left the potential's cell as it was.", "In our tests the cohesive energies of 22 transition metals missed by 0.4 eV per atom on average, and a compound carries its elements' errors in proportion.", "The states at the Fermi level are averaged over about 0.1 eV.", "A label such as Sr1 counts that element's sites, in the structure's order.", "The formation energy is relative to fcc Sr (ferromagnetic in r²SCAN, unlike the real metal; the moments lower that metal by about 8 meV per Sr atom), fcc Ag and grey Sn.", "Our list of phases has no other structure of this formula, so none was compared.", "r²SCAN puts grey tin, the reference for Sn, about 0.1 eV per atom too far below white tin, the metal (against the real difference in Mehl et al., arXiv:2010.07168). So a metal's formation energy can be about 0.1 eV too high for each Sn atom, as our fit to measured intermetallics also finds, with a wide scatter. That changes its energy above the hull only where elemental Sn is a competing phase."], "values": {"formation_energy_eV_per_atom": -0.527, "energy_above_hull_meV_per_atom": 64, "cohesive_energy_eV_per_atom": 3.23, "band_gap_eV": 0.0, "states_at_fermi_level_per_eV_per_atom": 0.47, "unenhanced_sommerfeld_coefficient_mJ_per_K2_per_mol_of_atoms": 1.11, "density_g_per_cm3": 6.1, "volume_Å3_per_atom": 29.01, "magnetic_order": "none", "formation_energy_with_spin_orbit_eV_per_atom": -0.528, "band_gap_with_spin_orbit_eV": 0.0, "states_at_fermi_level_with_spin_orbit_per_eV_per_atom": 0.47, "dimensions_of_bonding": 3, "is_polar": true, "nearest_neighbours_Å": {"Ag–Sn": 2.86, "Sr–Sn": 3.45}, "neighbours": {"Sr1": "9 Sn at 3.45 to 3.66 Å, 3 Ag (1 at 3.54 and 2 at 3.75 Å) and 2 Sr at 4.01 and 4.07 Å", "Sr2": "9 Sn at 3.48 to 3.78 Å, 3 Ag (2 at 3.48 and 1 at 3.51 Å) and 2 Sr at 4.01 and 4.07 Å", "Ag": "4 Sn (1 at 2.86, 2 at 2.91 and 1 at 2.96 Å) and 6 Sr at 3.48 to 3.75 Å", "Sn1": "1 Ag at 2.96 Å, 3 Sn (1 at 3.02 and 2 at 3.04 Å) and 6 Sr (3 at 3.48, 1 at 3.65 and 2 at 3.66 Å)", "Sn2": "1 Ag at 2.86 Å, 3 Sn (2 at 3.04 and 1 at 3.10 Å) and 6 Sr at 3.46 to 3.78 Å", "Sn3": "2 Ag at 2.91 Å, 2 Sn at 3.02 and 3.10 Å and 6 Sr at 3.45 to 3.70 Å"}, "lowest_mixture_of_other_formulas": [{"formula": "SrSn2", "space_group": "P6_3mc", "share_of_atoms": 0.5, "formation_energy_eV_per_atom": -0.604, "structure_is_by_analogy": true}, {"formula": "SrAgSn", "space_group": "Imm2", "share_of_atoms": 0.5, "formation_energy_eV_per_atom": -0.578, "structure_is_by_analogy": true}], "energy_above_that_mixture_meV_per_atom": 64}, "structure": {"cell": {"a": 11.699, "b": 5.124, "c": 7.914, "beta": 132.8}, "sites": [["Sr", "2a", 0, 0, 0], ["Sr", "2a", 0.0944, 0, 0.5907], ["Ag", "2a", 0.3791, 0, 0.5582], ["Sn", "2a", 0.384, 0, 0.1888], ["Sn", "2a", 0.6944, 0, 0.9899], ["Sn", "2a", 0.7186, 0, 0.4055]], "relaxed_in": "r²SCAN", "before_relaxation": {"source": "a calculated one from the Alexandria database", "space_group": "Cm", "cell": {"a": 11.644, "b": 5.23, "c": 7.944, "beta": 132.98}, "sites": [["Sr", "2a", 0, 0, 0], ["Sr", "2a", 0.0893, 0, 0.5863], ["Ag", "2a", 0.3745, 0, 0.5573], ["Sn", "2a", 0.3789, 0, 0.1862], ["Sn", "2a", 0.6947, 0, 0.9873], ["Sn", "2a", 0.7142, 0, 0.4027]]}}, "notes_on_the_results": {"notes": ["The relaxed crystal is itself among the listed phases, one from Alexandria.", "No moments survive from a start with parallel spins. The first, coarse run had moments, which died in the relaxation."]}, "run_times": {"relaxation_and_ground_state": ["The learned potential PET-MAD, first guess at the structure, which DFT may not use (6 atoms): 11 s on 4 vCPUs (Intel Xeon).", "r²SCAN single point, 4 runs (6 atoms): from 11 s (180 k-points, light settings) to 28 s (560 k-points) on 4 vCPUs (AMD EPYC), summing to 80 s.", "r²SCAN relaxation, 2 runs (6 atoms): 26 s (560 k-points, 6 steps) and 39 s (256 k-points, spin-polarised, 7 steps) on 16 vCPUs (AMD EPYC).", "r²SCAN single point with band energies (6 atoms, 288 k-points, bands at 362 k-points): 24 s on 16 vCPUs (AMD EPYC).", "r²SCAN single point with density of states (6 atoms, 135 k-points, 1,080-point k-mesh for the density of states): 9 s on 16 vCPUs (AMD EPYC).", "r²SCAN+SOC single point with density of states (6 atoms, 135 k-points, 1,080-point k-mesh for the density of states): 42 s on 16 vCPUs (AMD EPYC).", "Together these used 43 vCPU-minutes."]}}